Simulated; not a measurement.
{"formula": "Ti6CoPd5", "space_group": "C2/m", "property": "orbital make-up of the electronic states", "method": {"name": "r²SCAN, with Löwdin's projections of the states", "program": "our DFT code", "known_error": "In our tests on 61 crystals, our DFT code and VASP agreed within 0.05 eV on a centre and 1 point on a share nine times in ten, but another choice of orbitals often changes a share by 10 to 60% of itself, and typically moves a centre by 0.1 eV, or by 0.3 for an early metal's d and 0.7 for a metal's p."}, "notes": ["Our DFT code projects the states on free atoms' orbitals, made orthogonal by Löwdin's method, and our own script averages over energy, so counts and shares are approximate.", "A shell's centre is the mean energy of the middle 80% of its filled states, over all its element's atoms, and its marks are the means around their 10% and 90% points. Its count includes its share of the bonds, so a formally empty shell has one too.", "Energies are from the Fermi level, and states are counted down to −12 eV, or −17 for Ti 3d. A shell may have gaps between its marks, so its centre is a mean and needn't be a level. Weight in a distant band can pull a mark far out, and the centre too.", "Densities of states are of both spins, and are converged to about 5%, except beside narrow peaks and in dips. Those at the Fermi level are averaged over about 0.1 eV, so beside a steep edge they take in its tail.", "The rest of the states lies in shells that aren't named, such as most elements' outer s, or in no orbital, as between the atoms. Most metals' empty p shells aren't projected on, so their neighbours' counts and shares take in part of that weight.", "The remaining notes are on the crystal's structure and ground state.", "r²SCAN puts the magnetic metals Cr, Fe and Co too low in energy beside many of their compounds, so one that has been made can seem unstable, most of all where that element is among its competing phases.", "r²SCAN can give a metal moments that are too large, or that the real one lacks, and can choose the wrong order."], "caution": "The crystal's structure or ground state is in some doubt; see the notes after the results.", "structure": {"cell": {"a": 13.801, "b": 5.797, "c": 4.623, "beta": 99.18}, "sites": [["Ti", "4g", 0, 0.2386, 0], ["Ti", "8j", 0.1552, 0.2412, 0.6981], ["Co", "2c", 0, 0, 0.5], ["Pd", "2d", 0, 0.5, 0.5], ["Pd", "4i", 0.1805, 0, 0.2218], ["Pd", "4i", 0.3253, 0, 0.7847]], "relaxed_in": "r²SCAN", "starting_structure": "a calculated one from the Alexandria database"}, "values": {"filled_shells": {"Ti 3d": {"electrons_per_atom": 2.8, "centre_eV": -1.94, "lower_mark_eV": -4.7, "upper_mark_eV": -0.2}, "Co 3d": {"electrons_per_atom": 7.8, "centre_eV": -2.42, "lower_mark_eV": -3.9, "upper_mark_eV": -1.2}, "Pd 4d": {"electrons_per_atom": 9.2, "centre_eV": -3.96, "lower_mark_eV": -5.1, "upper_mark_eV": -2.4}}, "states_at_the_fermi_level_per_eV_per_atom": 0.89, "mean_states_per_eV_per_atom_in_ranges_from_the_fermi_level": {"−1.5 to 0 eV": 0.78, "−0.3 to 0 eV": 0.84, "0 to 0.3 eV": 0.83, "0 to 1.5 eV": 1.15}, "shares_at_the_fermi_level_percent": {"Ti 3d": 67, "Pd 4d": 13, "Co 3d": 4, "the rest": 15}, "states_at_the_fermi_level_per_eV_per_atom_of_its_element": {"Ti 3d": 1.19, "Co 3d": 0.45, "Pd 4d": 0.28}}, "ground_state": {"method": "r²SCAN", "program": "our DFT code", "energy_above_hull_meV_per_atom": 47, "magnetic_order": "antiferromagnetic", "kind_of_order_is_decided_in_this_method": false}, "notes_on_the_results": {"notes": ["Within 1.5 eV of the Fermi level the density of states, per eV and atom and averaged over about 0.1 eV, is highest (1.42) at +1.30 eV. Within 1.5 eV of the Fermi level it is lowest (0.63) at −1.05 eV.", "The remaining notes are on the crystal's structure and ground state.", "The magnetic order is undecided, since the lowest states are too close to rank with confidence."]}, "run_times": {"this_property": ["Our DFT code, r²SCAN single point with density of states (24 atoms, 144 k-points, 900-point k-mesh for the density of states, spin-polarised): 9.6 min on 16 vCPUs (Intel Xeon)."]}}